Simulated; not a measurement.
{"formula": "Ta4AlC3", "space_group": "P6_3/mmc", "property": "relaxed structure and ground state", "method": {"name": "PBE0", "program": "dft", "in_general": "The crystal is relaxed with density functional theory in a plane-wave PAW code, using PBE0, a hybrid functional with a quarter of exact exchange, with spin. DFT starts from a learned potential's guess (PET-MAD or PET-OMat) where that lies near the starting structure, and from the starting structure too where the guess goes far. A few collinear magnetic orders are tried wherever a moment survives, and the relaxation keeps the starting symmetry unless such an order lowers it. All this is at 0 K, for perfectly ordered crystals, without zero-point energy, spin–orbit coupling, a Hubbard U or long-range dispersion forces. Here r²SCAN relaxes each crystal first and searches its magnetic orders. PBE0 then relaxes it again on a coarser k-mesh, and its energy is corrected to the usual mesh by the change that r²SCAN shows between the two. In HSE06, where we tested it, that leaves an error of about 2 meV per atom in an insulator, and up to 20 in a metal. Where both functionals give a crystal no moments and a gap of over 0.15 eV, and r²SCAN shows that the coarser mesh displaces its structure, that is corrected in the same way.", "caveats": ["Two forms have this group. This is β, with some Ta in trigonal prisms of C, and α is calculated apart."]}, "notes": ["PBE0 began from r²SCAN's result, and ran on a coarser k-mesh. Its energy is corrected to the usual mesh by the change that r²SCAN shows between the two, which in a metal leaves it uncertain by 5 to 20 meV per atom."], "structure": {"cell": {"a": 3.081, "c": 24.552}, "sites": [["Ta", "4f", "1/3", "2/3", 0.0546], ["Ta", "4f", "1/3", "2/3", 0.6594], ["Al", "2c", "1/3", "2/3", 0.25], ["C", "2a", 0, 0, 0], ["C", "4e", 0, 0, 0.1101]], "relaxed_in": "PBE0", "starting_structure": "a calculated one from the Materials Project", "before_relaxation": {"space_group": "P6_3/mmc", "cell": {"a": 3.108, "c": 24.682}, "sites": [["Ta", "4f", "1/3", "2/3", 0.0546], ["Ta", "4f", "1/3", "2/3", 0.6592], ["Al", "2c", "1/3", "2/3", 0.25], ["C", "2a", 0, 0, 0], ["C", "4e", 0, 0, 0.1103]]}}, "values": {"volume_Å3_per_atom": 12.62, "density_g_per_cm3": 12.95, "formation_energy_eV_per_atom": -0.636, "band_gap_eV": 0.0, "magnetic_order": "none"}, "notes_on_the_results": {"notes": ["Relaxed Ta₄AlC₃: space group P6_3/mmc, 16 atoms in the primitive cell, 12.62 Å³ per atom, 12.95 g/cm³", "Neighbours: Ta1 has 6 C (3 at 2.23 and 3 at 2.24 Å) and 12 Ta (6 at 3.08, 3 at 3.13 and 3 at 3.22 Å) [TaC₆ trigonal prism]. Ta2 has 3 C at 2.15 Å, 3 Al at 2.85 Å and 9 Ta (6 at 3.08 and 3 at 3.13 Å). Al has 6 Ta at 2.85 Å and 6 Al at 3.08 Å [anticuboctahedron]. C1 has 6 Ta at 2.23 Å. C2 has 6 Ta (3 at 2.15 and 3 at 2.24 Å).", "Formation energy: −0.636 eV per atom, from bcc Ta (space group Im-3m), fcc Al (space group Fm-3m) and graphite (space group P6_3/mmc).", "Magnetism: no moments. No lower state with moments came from a search in r²SCAN, or from a start with high spins in PBE0.", "r²SCAN had relaxed the crystal to 12.71 Å³ per atom.", "Band gap (PBE0): none, so it is a metal."]}, "run_times": {"this_calculation": ["The learned potential PET-MAD, first guess at the structure, which DFT may not use (16 atoms): 8 s on 4 vCPUs (AMD EPYC).", "r²SCAN single point, 7 runs (16 atoms): from 4 s (64 k-points) to 34 s (288 k-points, spin-polarised, light settings) on 4 vCPUs (AMD EPYC), summing to 1.9 min.", "r²SCAN relaxation, 2 runs (16 atoms, 6 steps): 45 s (512 k-points) and 46 s (288 k-points) on 16 vCPUs (Intel Xeon).", "PBE0 single point, 3 runs (16 atoms, 64 k-points): from 76 s to 2.6 min (both of those: spin-polarised) on 16 vCPUs (AMD EPYC), summing to 5.2 min.", "PBE0 relaxation (16 atoms, 64 k-points, 6 steps): 4.3 min on 16 vCPUs (AMD EPYC).", "Together these used 3.1 vCPU-hours."]}}